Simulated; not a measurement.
{"formula": "LiCdIn2Br5", "space_group": "Cmc2_1", "property": "relaxed structure and formation energy", "method": {"name": "r²SCAN+rVV10", "program": "dft"}, "notes": ["A learned potential took the relaxation's first steps, and DFT finished it. No distortion of lower symmetry was looked for, except any that an order of spins or orbitals brings, so the crystal may be unstable against one.", "The hull is built from a list of measured and predicted phases of these elements, in the same method. Most of those were relaxed by a learned potential and then loosely by DFT, which in a few left the potential's cell as it was.", "A label such as In1 counts that element's sites, in the structure's order.", "The formation energy is relative to bcc Li, hcp Cd, fcc In and solid Br₂.", "Our list of phases has no other structure of this formula, so none was compared.", "The gap of a halide in r²SCAN+rVV10 is typically 25 to 35% too narrow, by our tests."], "values": {"formation_energy_eV_per_atom": -1.04, "energy_above_hull_meV_per_atom": 25, "cohesive_energy_eV_per_atom": 2.78, "band_gap_eV": 1.91, "gap_is_direct": true, "least_direct_gap_eV": 1.91, "density_g_per_cm3": 4.73, "volume_Å3_per_atom": 29.18, "magnetic_order": "none", "dimensions_of_bonding": 3, "is_polar": true, "nearest_neighbours_Å": {"Li–Br": 2.46, "Cd–Br": 2.76, "In–Br": 3.12}, "neighbours": {"Li": "4 Br (1 at 2.46, 2 at 2.49 and 1 at 2.61 Å) [LiBr₄, with angles of 99, 100, 113 and 119°]", "Cd": "6 Br at 2.76 to 2.84 Å [CdBr₆ octahedron, angles 85 to 96°]", "In1": "7 Br at 3.12 to 3.50 Å [1 more Br at 3.98 Å]", "In2": "8 Br at 3.23 to 3.81 Å", "Br1": "1 Li at 2.46 Å and 4 In (2 at 3.12 and 2 at 3.23 Å)", "Br2": "1 Cd at 2.76 Å and 4 In (2 at 3.26 and 2 at 3.32 Å)", "Br3": "1 Li at 2.61 Å, 2 Cd at 2.83 Å and 3 In (1 at 3.50 and 2 at 3.81 Å)", "Br4": "2 Cd at 2.79 Å (96° apart) and 3 In (1 at 3.37 and 2 at 3.38 Å)", "Br5": "2 Li at 2.49 Å (113° apart), 1 Cd at 2.84 Å and 1 In at 3.47 Å"}, "shortest_distances_of_other_pairs_Å": {"Li–Cd": 3.66}, "lowest_mixture_of_other_formulas": [{"formula": "CdInBr3", "space_group": "Pnma", "share_of_atoms": 0.556, "formation_energy_eV_per_atom": -0.927, "structure_is_from": "the Materials Project"}, {"formula": "InBr", "space_group": "Cmcm", "share_of_atoms": 0.222, "formation_energy_eV_per_atom": -0.741, "structure_is_from": "the Materials Project"}, {"formula": "LiBr", "space_group": "Fm-3m", "share_of_atoms": 0.222, "formation_energy_eV_per_atom": -1.736, "structure_is_from": "the Materials Project"}], "energy_above_that_mixture_meV_per_atom": 25}, "structure": {"cell": {"a": 4.147, "b": 18.536, "c": 13.666}, "sites": [["Li", "4a", 0, 0.0544, 0], ["Cd", "4a", 0, 0.294, 0.4196], ["In", "4a", 0, 0.3707, 0.1261], ["In", "4a", 0, 0.3955, 0.7624], ["Br", "4a", 0, 0.0059, 0.6602], ["Br", "4a", 0, 0.1458, 0.4375], ["Br", "4a", 0, 0.1885, 0.0582], ["Br", "4a", 0, 0.2144, 0.7837], ["Br", "4a", 0, 0.4463, 0.3987]], "relaxed_in": "r²SCAN+rVV10", "before_relaxation": {"source": "a calculated one from the Alexandria database", "space_group": "Cmc2_1", "cell": {"a": 4.215, "b": 18.911, "c": 14.29}, "sites": [["Li", "4a", 0, 0.06, 0], ["Cd", "4a", 0, 0.2913, 0.4137], ["In", "4a", 0, 0.3714, 0.124], ["In", "4a", 0, 0.4034, 0.7735], ["Br", "4a", 0, 0.0028, 0.6542], ["Br", "4a", 0, 0.1447, 0.4395], ["Br", "4a", 0, 0.1923, 0.0474], ["Br", "4a", 0, 0.2184, 0.7817], ["Br", "4a", 0, 0.4429, 0.4004]]}}, "notes_on_the_results": {"notes": ["Through its 4 Br, Li shares edges with 2 Cd and 2 In, and corners with 2 Li (Li–Br–Li 113°) and 5 In. Through its 6 Br, Cd shares edges with 2 Li, 2 Cd and 6 In, and corners with 5 In. Through its 7 Br, In1 shares faces with 2 In, edges with 3 Cd and 4 In, and corners with 3 Li, 2 Cd and 4 In. Through its 8 Br, In2 shares faces with 2 In, edges with 2 Li, 3 Cd and 4 In, and corners with 2 Li, 3 Cd and 4 In.", "No moments survive from a start with parallel spins.", "The band gap is direct, at Γ."], "on_the_method": {"known_error": "On compounds with a large volume per atom in our tests, it missed measured formation enthalpies by 0.06 eV per atom and volumes by 1.7% on average. Its competing phases and elements may have used any of our builds. Put on one zero, their energies agreed within 0.13 meV per atom in nine of ten, but about one magnetic run in fifty ended in another state."}}, "run_times": {"relaxation_and_ground_state": ["The learned potential PET-MAD, first guess at the structure, which DFT may not use (18 atoms): 13 s on 4 vCPUs (AMD EPYC).", "r²SCAN+rVV10 single point (18 atoms, 20 k-points, spin-polarised): 52 s on 4 vCPUs (Intel Xeon).", "r²SCAN+rVV10 relaxation, 2 runs (18 atoms): 24 s (80 k-points, 2 steps) and 48 s (20 k-points, 9 steps) on 16 vCPUs.", "r²SCAN+rVV10 single point with band energies (18 atoms, 20 k-points, bands at 54 k-points): 48 s on 16 vCPUs (Intel Xeon).", "r²SCAN+rVV10 single point with band energies (18 atoms, 20 k-points, bands at 10 k-points): 37 s on 4 vCPUs (Intel Xeon).", "Together these used 39 vCPU-minutes."]}}